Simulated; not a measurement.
{"formula": "Ge4TeSe3", "space_group": "R3m", "property": "relaxed structure and formation energy", "method": {"name": "r²SCAN+rVV10", "program": "dft", "known_error": "On compounds with a large volume per atom in our tests, it missed measured formation enthalpies by 0.06 eV per atom and volumes by 1.7% on average. Its competing phases and elements may have used one too. Put on one zero, their energies agreed within 0.13 meV per atom in nine of ten, but about one magnetic run in fifty ended in another state."}, "notes": ["A learned potential took the relaxation's first steps, and DFT finished it. No distortion of lower symmetry was looked for, except any that an order of spins or orbitals brings, so the crystal may be unstable against one.", "The values with spin–orbit coupling rest on a further run, with no atom moved. All the others leave it out.", "The hull is built from a list of measured and predicted phases of these elements, in the same method. Most of those were relaxed by a learned potential and then loosely by DFT, which in a few left the potential's cell as it was.", "A label such as Ge1 counts that element's sites, in the structure's order.", "The formation energy is relative to diamond Ge, trigonal Te and trigonal Se.", "Its two gaps alone don't show whether spin–orbit coupling has inverted the bands.", "With spin–orbit coupling a gap in r²SCAN+rVV10 is usually too narrow, unless the bands are inverted, so it needn't be nearer the real one than the gap without."], "caution": "Some of these results are doubtful; see the notes after them.", "values": {"formation_energy_eV_per_atom": -0.134, "energy_above_hull_meV_per_atom": 65, "cohesive_energy_eV_per_atom": 3.49, "band_gap_eV": 0.22, "gap_is_direct": true, "least_direct_gap_eV": 0.22, "density_g_per_cm3": 5.56, "volume_Å3_per_atom": 24.44, "magnetic_order": "none", "formation_energy_with_spin_orbit_eV_per_atom": -0.131, "band_gap_with_spin_orbit_eV": 0.11, "least_direct_gap_with_spin_orbit_eV": 0.17, "dimensions_of_bonding": 3, "is_polar": true, "nearest_neighbours_Å": {"Ge–Se": 2.61, "Ge–Te": 2.81}, "neighbours": {"Ge1": "6 Se (3 at 2.66 and 3 at 3.21 Å) [GeSe₃ trigonal pyramid]", "Ge2": "4 Se (2 at 2.61 and 2 at 3.24 Å) and 2 Te at 2.81 and 3.04 Å", "Te": "6 Ge (3 at 2.81 and 3 at 3.04 Å)", "Se": "6 Ge (3 at 2.61 to 2.66 and 3 at 3.21 to 3.24 Å)"}, "shortest_distances_of_other_pairs_Å": {"Ge–Ge": 3.82}, "lowest_mixture_of_other_formulas": [{"formula": "GeSe", "space_group": "R-3m", "share_of_atoms": 0.75, "formation_energy_eV_per_atom": -0.242, "structure_is_from": "Alexandria"}, {"formula": "GeTe", "space_group": "R-3m", "share_of_atoms": 0.25, "formation_energy_eV_per_atom": -0.069, "structure_is_from": "Alexandria"}], "energy_above_that_mixture_meV_per_atom": 65}, "structure": {"cell": {"a": 7.955, "c": 10.702}, "sites": [["Ge", "3a", 0, 0, 0], ["Ge", "9b", 0.1599, 0.8401, 0.3338], ["Te", "3a", 0, 0, 0.5296], ["Se", "9b", 0.1672, 0.8328, 0.8763]], "relaxed_in": "r²SCAN+rVV10", "before_relaxation": {"source": "an ordered model of a disordered alloy, made by putting other elements into a structure from the Materials Project or the Crystallography Open Database and relaxing it with the learned potential PET-OMat", "space_group": "R3m", "cell": {"a": 8.067, "c": 10.806}, "sites": [["Ge", "3a", 0, 0, 0], ["Ge", "9b", 0.1588, 0.8412, 0.3357], ["Te", "3a", 0, 0, 0.535], ["Se", "9b", 0.1677, 0.8323, 0.8757]]}}, "notes_on_the_results": {"notes": ["With a gap as narrow as this crystal's, r²SCAN+rVV10 can put the wrong valley lowest, as it does in Ge.", "Through its 6 Se, Ge1 shares edges with 12 Ge, and corners with 6 Ge (Ge–Se–Ge 165°). Through its 2 Te and 4 Se, Ge2 shares edges with 12 Ge, and corners with 6 Ge (Ge–Te/Se–Ge 167 to 168°).", "The GeSe in the mixture lies 29 meV per atom below a measured form, which is in space group Pnma (COD 1528768).", "Another structure of this formula, one from Alexandria in space group Pmn2_1, lies 4 meV per atom above the crystal, which counts as a tie, and its volume is about 2% smaller.", "No moments survive from a start with parallel spins.", "The band gap is direct, at the zone-boundary point k = (0, 0, 1.5). The valence bands are as high at a point near k = (0.02, 0.1, 1.46), to within 0.01 eV. Here k is in the reciprocal axes of the conventional cell.", "In r²SCAN+rVV10, a gap as narrow as this crystal's is often half the real one, or less."]}, "run_times": {"relaxation_and_ground_state": ["The learned potential PET-MAD, first guess at the structure, which DFT may not use (8 atoms): 14 s on 4 vCPUs (Intel Xeon).", "r²SCAN+rVV10 single point, 2 runs (8 atoms): 7 s (80 k-points) and 11 s (50 k-points, spin-polarised) on 4 vCPUs (AMD EPYC).", "r²SCAN+rVV10 relaxation (8 atoms, 108 k-points, 8 steps): 17 s on 4 vCPUs (AMD EPYC).", "r²SCAN+rVV10 relaxation (8 atoms, 200 k-points, 7 steps): 14 s on 16 vCPUs (AMD EPYC).", "r²SCAN+rVV10 single point with band energies (8 atoms, 112 k-points, bands at 101 k-points): 11 s on 16 vCPUs (AMD EPYC).", "r²SCAN+rVV10 single point with band energies, 3 runs (8 atoms, 112 k-points): from 10 s (bands at 15 k-points) to 15 s (bands at 30 k-points) on 4 vCPUs (AMD EPYC), summing to 36 s.", "r²SCAN+rVV10+SOC single point with band energies, 2 runs (8 atoms, 80 k-points): 9 s (bands at 11 k-points) and 16 s (with a search for the band edges over many further k-points) on 16 vCPUs (AMD EPYC).", "Together these used 19 vCPU-minutes."]}}